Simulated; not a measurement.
{"formula": "Sc5Si4", "space_group": "Pnma", "property": "relaxed structure and formation energy", "method": {"name": "r²SCAN", "program": "dft", "known_error": "On alloys and other crystals with few anions or none in our tests, it missed measured formation enthalpies by 0.05 eV per atom and volumes by 1.5% on average. Its competing phases and elements may have used any of our builds. Put on one zero, their energies agreed within 0.13 meV per atom in nine of ten, but about one magnetic run in fifty ended in another state."}, "notes": ["The hull is built from a list of measured and predicted phases of these elements, in the same method. Most of those were relaxed by a learned potential and then loosely by DFT, which in a few left the potential's cell as it was.", "In our tests the cohesive energies of 22 transition metals missed by 0.4 eV per atom on average, and a compound carries its elements' errors in proportion.", "The states at the Fermi level are averaged over about 0.1 eV.", "A label such as Sc1 counts that element's sites, in the structure's order.", "The formation energy is relative to hcp Sc (ferromagnetic in r²SCAN, unlike the real metal; the moments lower that metal by about 40 meV per Sc atom) and diamond Si.", "Our list of phases has no other structure of this formula, so none was compared.", "The relaxed crystal is itself among the listed phases, one from the Materials Project."], "caution": "Some of these results are doubtful; see the notes after them.", "values": {"formation_energy_eV_per_atom": -0.822, "energy_above_hull_meV_per_atom": 21, "cohesive_energy_eV_per_atom": 5.13, "band_gap_eV": 0.0, "states_at_fermi_level_per_eV_per_atom": 0.75, "unenhanced_sommerfeld_coefficient_mJ_per_K2_per_mol_of_atoms": 1.77, "density_g_per_cm3": 3.28, "volume_Å3_per_atom": 18.96, "magnetic_order": "ferromagnetic", "kind_of_order_is_decided_in_this_method": false, "net_moment_μB_per_formula_unit": 1.32, "dimensions_of_bonding": 3, "is_polar": false, "nearest_neighbours_Å": {"Si–Si": 2.45, "Sc–Si": 2.68}, "neighbours": {"Sc1": "6 Si at 2.69 to 3.04 Å and 8 Sc at 3.14 to 3.33 Å", "Sc2": "7 Si at 2.84 to 3.31 Å and 6 Sc at 3.29 to 3.60 Å", "Sc3": "6 Si at 2.68 to 2.84 Å and 10 Sc at 3.14 to 3.82 Å", "Si1": "1 Si at 2.45 Å and 8 Sc at 2.69 to 3.04 Å", "Si2": "1 Si at 2.45 Å and 8 Sc at 2.73 to 2.94 Å", "Si3": "1 Si at 2.46 Å and 8 Sc at 2.68 to 3.31 Å"}, "lowest_mixture_of_other_formulas": [{"formula": "ScSi", "space_group": "Cmcm", "share_of_atoms": 0.556, "formation_energy_eV_per_atom": -0.87, "structure_is_from": "the Materials Project"}, {"formula": "Sc5Si3", "space_group": "P6_3/mcm", "share_of_atoms": 0.444, "formation_energy_eV_per_atom": -0.81, "structure_is_from": "the Materials Project"}], "energy_above_that_mixture_meV_per_atom": 21}, "structure": {"cell": {"a": 6.923, "b": 13.661, "c": 7.217}, "sites": [["Sc", "4c", 0.1546, 0.25, -0.0064], ["Sc", "8d", -0.0177, 0.0972, 0.6818], ["Sc", "8d", 0.1746, 0.625, 0.8235], ["Si", "4c", 0.0259, 0.25, 0.3957], ["Si", "4c", 0.2778, 0.25, 0.6338], ["Si", "8d", 0.1568, 0.0395, 0.0305]], "relaxed_in": "r²SCAN", "before_relaxation": {"source": "a calculated one from the Materials Project", "space_group": "Pnma", "cell": {"a": 7.03, "b": 13.643, "c": 7.142}, "sites": [["Sc", "4c", 0.208, 0.25, 0.0014], ["Sc", "8d", 0.0236, 0.0993, 0.6791], ["Sc", "8d", 0.124, 0.6211, 0.8314], ["Si", "4c", 0.0808, 0.25, 0.3896], ["Si", "4c", 0.326, 0.25, 0.634], ["Si", "8d", 0.209, 0.0412, 0.033]]}}, "notes_on_the_results": {"notes": ["DFT reaches this structure both by itself and after a learned potential has taken the relaxation's first steps. No distortion of lower symmetry was looked for, except any that an order of spins or orbitals brings, so the crystal may be unstable against one.", "The magnetic order is undecided, since the lowest states are too close to rank with confidence. DFT often gives a metal weak moments that the real one lacks, so this one's may not be real."]}, "run_times": {"relaxation_and_ground_state": ["The learned potential PET-MAD, first guess at the structure, which DFT may not use (36 atoms): 17 s on 4 vCPUs (Intel Xeon).", "r²SCAN single point, 64 runs: from 10 s (36 atoms, 48 k-points, light settings) to 2.4 min (36 atoms, 48 k-points, spin-polarised, light settings) on 16 vCPUs (AMD EPYC), summing to 70 min.", "r²SCAN relaxation, 3 runs (36 atoms): from 25 s (24 k-points, 6 steps) to 77 s (64 k-points, spin-polarised, 5 steps) on 16 vCPUs (AMD EPYC), summing to 2.1 min.", "r²SCAN single point with band energies (36 atoms, 144 k-points, bands at 85 k-points, spin-polarised): 2.0 min on 16 vCPUs (AMD EPYC).", "Together these used 20 vCPU-hours."]}}